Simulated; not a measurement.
{"formula": "Au4Zn2Ga", "space_group": "Cmcm", "property": "orbital make-up of the electronic states", "method": {"name": "r²SCAN, with Löwdin's projections of the states", "program": "our DFT code", "known_error": "In our tests on 61 crystals, our DFT code and VASP agreed within 0.05 eV on a centre and 1 point on a share nine times in ten, but another choice of orbitals often changes a share by 10 to 60% of itself, and typically moves a centre by 0.1 eV, or by 0.3 for an early metal's d and 0.7 for a metal's p."}, "notes": ["Our DFT code projects the states on free atoms' orbitals, made orthogonal by Löwdin's method, and our own script averages over energy, so counts and shares are approximate.", "A shell's centre is the mean energy of the middle 80% of its filled states, over all its element's atoms, and its marks are the means around their 10% and 90% points. Its count includes its share of the bonds, so a formally empty shell has one too.", "In our tests against measurement (in arXiv:1505.05245 and arXiv:2007.11150), r²SCAN put the d states of Zn and Cd 1.6 to 3.2 eV too high.", "Energies are from the Fermi level, and states are counted down to −12 eV, or −17 for Zn 3d, Ga 4s and Ga 4p. A shell may have gaps between its marks, so its centre is a mean and needn't be a level. Weight in a distant band can pull a mark far out, and the centre too.", "Densities of states are of both spins, and are converged to about 5%, except beside narrow peaks and in dips. Those at the Fermi level are averaged over about 0.1 eV, so beside a steep edge they take in its tail.", "These states are calculated without spin–orbit coupling, which would split Au 5d.", "The remaining notes are on the crystal's structure and ground state.", "The crystal's structure is within 0.1 Å of space group P6_3/mmc."], "caution": "Some of these results are doubtful; see the notes after them.", "values": {"filled_shells": {"Au 5d": {"electrons_per_atom": 9.7, "centre_eV": -4.88, "lower_mark_eV": -6.8, "upper_mark_eV": -3.4}, "Zn 3d": {"electrons_per_atom": 10.0, "centre_eV": -7.79, "lower_mark_eV": -8.1, "upper_mark_eV": -6.6}, "Ga 4s": {"electrons_per_atom": 1.5, "centre_eV": -6.36, "lower_mark_eV": -9.5, "upper_mark_eV": -1.0}, "Ga 4p": {"electrons_per_atom": 2.5, "centre_eV": -4.06, "lower_mark_eV": -7.7, "upper_mark_eV": -0.6}}, "states_at_the_fermi_level_per_eV_per_atom": 0.27, "mean_states_per_eV_per_atom_in_ranges_from_the_fermi_level": {"−1.5 to 0 eV": 0.31, "−0.3 to 0 eV": 0.28, "0 to 0.3 eV": 0.25, "0 to 1.5 eV": 0.23}, "shares_at_the_fermi_level_percent": {"Ga 4p": 21, "Au 5d": 16, "Ga 4s": 6, "Zn 3d": 1, "the rest": 57}, "states_at_the_fermi_level_per_eV_per_atom_of_its_element": {"Au 5d": 0.076, "Zn 3d": 0.006, "Ga 4s": 0.11, "Ga 4p": 0.41}}, "structure": {"cell": {"a": 4.435, "b": 7.595, "c": 13.939}, "sites": [["Au", "4a", 0, 0, 0], ["Au", "4c", 0, 0.3358, 0.25], ["Au", "8f", 0, 0.3301, 0.6331], ["Zn", "8f", 0, 0.335, 0.0594], ["Ga", "4c", 0, 0.0009, 0.25]], "relaxed_in": "r²SCAN", "starting_structure": "a calculated one from the Alexandria database"}, "ground_state": {"method": "r²SCAN", "program": "our DFT code", "energy_above_hull_meV_per_atom": 64, "magnetic_order": "none"}, "notes_on_the_results": {"notes": ["Within 1.5 eV of the Fermi level the density of states, per eV and atom and averaged over about 0.1 eV, is highest (0.35) at −0.95 eV. Within 1.5 eV of the Fermi level it is lowest (0.20) at +0.75 eV.", "The rest of the states lies in shells that aren't named, such as most elements' outer s, or in no orbital, as between the atoms. At the Fermi level it is so large that the named shells are a poor description. Most metals' empty p shells aren't projected on, so their neighbours' counts and shares take in part of that weight."]}, "run_times": {"this_property": ["Our DFT code, r²SCAN single point with density of states (14 atoms, 243 k-points, 1,445-point k-mesh for the density of states): 45 s on 16 vCPUs (Intel Xeon)."]}}